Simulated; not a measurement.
{"formula": "Rb3Mg2SnF9", "space_group": "P-3m1", "property": "relaxed structure and formation energy", "method": {"name": "r²SCAN", "program": "dft", "known_error": "On oxides and halides in our tests, it missed measured formation enthalpies by 0.07 eV per atom and volumes by 1% on average. Its competing phases and elements may have used any of our builds. Put on one zero, their energies agreed within 0.13 meV per atom in nine of ten, but about one magnetic run in fifty ended in another state."}, "notes": ["A learned potential took the relaxation's first steps, and DFT finished it. No distortion of lower symmetry was looked for, except any that an order of spins or orbitals brings, so the crystal may be unstable against one.", "The values with spin–orbit coupling rest on a further run, with no atom moved. All the others leave it out.", "The hull is built from a list of measured and predicted phases of these elements, in the same method. Most of those were relaxed by a learned potential and then loosely by DFT, which in a few left the potential's cell as it was.", "A label such as Rb1 counts that element's sites, in the structure's order.", "The formation energy is relative to bcc Rb, hcp Mg, grey Sn and F₂ molecules.", "Our list of phases has no other structure of this formula, so none was compared.", "The gap of a halide in r²SCAN is typically 25 to 35% too narrow, by our tests.", "With spin–orbit coupling a gap in r²SCAN is usually too narrow, so it needn't be nearer the real one than the gap without."], "values": {"formation_energy_eV_per_atom": -3.203, "energy_above_hull_meV_per_atom": 59, "cohesive_energy_eV_per_atom": 4.33, "band_gap_eV": 4.79, "gap_is_direct": false, "least_direct_gap_eV": 4.85, "density_g_per_cm3": 4.27, "volume_Å3_per_atom": 15.41, "magnetic_order": "none", "formation_energy_with_spin_orbit_eV_per_atom": -3.201, "band_gap_with_spin_orbit_eV": 4.65, "least_direct_gap_with_spin_orbit_eV": 4.78, "dimensions_of_bonding": 3, "is_polar": false, "nearest_neighbours_Å": {"Mg–F": 1.99, "Sn–F": 2.35, "Rb–F": 2.95}, "neighbours": {"Rb1": "12 F (6 at 2.95 and 6 at 2.99 Å) [RbF₁₂ cuboctahedron]", "Rb2": "12 F (9 at 2.99 and 3 at 3.17 Å) [RbF₁₂ cuboctahedron]", "Mg": "6 F (3 at 1.99 and 3 at 2.04 Å) [MgF₆ octahedron, angles 88 to 94°]", "Sn": "6 F at 2.35 Å [SnF₆ octahedron, angles 86 to 94°]", "F1": "2 Mg at 2.04 Å (180° apart) and 4 Rb at 2.99 Å", "F2": "1 Mg at 1.99 Å, 1 Sn at 2.35 Å and 4 Rb (1 at 2.95, 2 at 2.99 and 1 at 3.17 Å)"}, "shortest_distances_of_other_pairs_Å": {"Rb–Mg": 3.54, "Rb–Sn": 3.68}, "lowest_mixture_of_other_formulas": [{"formula": "RbMgF3", "space_group": "Pm-3m", "share_of_atoms": 0.667, "formation_energy_eV_per_atom": -3.541, "structure_is_from": "the Materials Project"}, {"formula": "RbSnF3", "space_group": "P2_1/c", "share_of_atoms": 0.333, "formation_energy_eV_per_atom": -2.703, "structure_is_from": "the Materials Project"}], "energy_above_that_mixture_meV_per_atom": 59}, "structure": {"cell": {"a": 5.977, "c": 7.47}, "sites": [["Rb", "1a", 0, 0, 0], ["Rb", "2d", "1/3", "2/3", 0.3269], ["Mg", "2d", "1/3", "2/3", 0.8531], ["Sn", "1b", 0, 0, 0.5], ["F", "3e", 0.5, 0, 0], ["F", "6i", 0.1793, 0.8207, 0.6934]], "relaxed_in": "r²SCAN", "before_relaxation": {"source": "a calculated one from the Alexandria database", "space_group": "P-3m1", "cell": {"a": 6.078, "c": 7.574}, "sites": [["Rb", "1a", 0, 0, 0], ["Rb", "2d", "1/3", "2/3", 0.326], ["Mg", "2d", "1/3", "2/3", 0.8516], ["Sn", "1b", 0, 0, 0.5], ["F", "3e", 0.5, 0, 0], ["F", "6i", 0.1791, 0.8209, 0.6919]]}}, "notes_on_the_results": {"notes": ["Through its 6 F, Mg shares corners with 3 Mg (Mg–F–Mg 180°) and 3 Sn. Through its 6 F, Sn shares corners with 6 Mg. That count leaves out Rb.", "No moments survive from a start with parallel spins.", "The band gap is indirect, from K to M. The least direct gap lies at M."]}, "run_times": {"relaxation_and_ground_state": ["The learned potential PET-MAD, first guess at the structure, which DFT may not use (15 atoms): 13 s on 4 vCPUs (AMD EPYC).", "r²SCAN single point, 3 runs (15 atoms): from 6 s (36 k-points) to 17 s (240 k-points) on 4 vCPUs (Intel Xeon), summing to 37 s.", "r²SCAN relaxation (15 atoms, 48 k-points, 5 steps): 15 s on 4 vCPUs (Intel Xeon).", "r²SCAN single point with band energies, 2 runs (15 atoms, 36 k-points): 5 s (bands at 23 k-points) and 20 s (bands at 39 k-points) on 4 vCPUs.", "r²SCAN+SOC single point with band energies, 2 runs (15 atoms, 36 k-points): 10 s (bands at 11 k-points) and 10 s (with a search for the band edges over many further k-points) on 16 vCPUs (Intel Xeon).", "Together these used 11 vCPU-minutes."]}}